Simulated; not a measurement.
{"material": "amorphous SiO₂/largely crystalline HfO₂ with an oxide layer of 50% Li and 50% Sr", "family": "dipole layers between amorphous silica and largely crystalline hafnia", "design": {"dopant": "Sr", "codopant": "Li", "share": 50}, "added_cations_1e14_per_cm2": {"Li": 3.63, "Sr": 3.63}, "method": "Learned potentials made this structure. NEP89 quenched the two films, and PET-MAD relaxed them, and then, with every mass set to 25 u, melted the middle of the stack at 5000 K, held it at 3200 K for 4.5 ps, cooled it to 1400 K in 9 ps and then to 100 K, and relaxed it. r²SCAN in our DFT code at 500 eV (PAW, Γ point, dipole correction) then relaxed it for up to 12 steps, towards 0.12 eV/Å. Atoms tagged 0 stayed where the potentials put them, and those tagged 2 moved as one body. The undoped stacks' and crystalline oxides' values were calculated beforehand in our DFT code, with the same PAW files. A threshold shift is the vacuum step of a blank, which is the same stack with a layer of HfO₂, less this stack's.", "check_against_measurements": {"summary": "This method missed its check against measured shifts twice. At first, against the stack with no layer, only three of La, Al, Y, Mg and Sc had the right sign, where four were asked. The blank was brought in after that, and Ti, Ta, Sr and three lanthanides were tried, the last with Y standing in for them in the melt. Differences between layers were then 0.32 V off (root mean square), where 0.25 was allowed and predicting no change gives 0.44. Against the blank, ten of the 11 shifts were too negative, and two of the three measured as positive weren't reproduced. The most negative shift was about twice the largest reported for it, and for the four new elements with negative measured shifts, differences were no better than predicting none. So the check supports a large change's direction, and not its size. Most measured doses are unknown, and two values are inferred from abstracts. The other elements, and the gap, thickness and energy, are unchecked.", "properties": {"threshold shift": {"bar": "missed, with differences between layers 0.32 V off, where 0.25 was allowed and predicting no change gives 0.44, and two of three measured positive shifts not reproduced", "least_change_taken_as_resolved": "0.75 V"}}}, "limits": "There is no silicon channel, gate metal or fixed charge, and the layer was put at the interface by hand. The potentials have no explicit long-range electrostatics. PET-MAD's energies favour large dipoles more than r²SCAN's do, so it probably exaggerates differences between layers. The slab's free faces can set its gap. The melt's height is fixed by an assumed volume for each oxide, which the added thickness mostly repeats.", "zero_of_the_shifts": "The blank only adds HfO₂ to HfO₂, which should shift nothing, yet its vacuum step lies 0.26 ± 0.05 V from that of the stack with no layer, for an unknown cause. So the zero of these shifts is unsure by about that much, and those from the blank were mostly more negative than the measured ones.", "cells": 128, "threshold_shift_V": {"mean": -0.884, "standard_error": 0.082}, "added_thickness_angstrom": {"mean": 1.719, "standard_error": 0.022}, "slab_gap_r2SCAN_plus_HSE06_opening_eV": {"mean": 4.855, "standard_error": 0.052}, "energy_per_cation_from_crystalline_oxide_eV": {"mean": -0.987, "standard_error": 0.029}, "single_cells_shifts_V": [-1.54, -1.42, -1.59, -1.01, -1.3, -0.75, -0.04, -0.23, -0.34, -0.02, -0.98, -1.44, -0.36, -1.95, -0.63, 1.0, -1.5, -1.65, -0.57, 0.54, -1.16, 0.05, -0.97, -0.0, 0.59, -1.2, -2.42, -1.81, -1.41, -1.56, 0.16, -1.33, -0.33, -0.45, 0.7, -1.42, -0.58, -2.32, -0.49, -0.7, -0.66, 0.42, 0.08, -2.14, -1.66, -0.05, -0.21, -0.55, -0.35, -0.34, -0.58, -0.99, -1.59, 0.87, 0.73, -1.59, -1.63, -1.34, -2.77, -1.69, -0.66, 0.03, -0.59, -1.06, 0.2, -0.65, 0.66, -0.64, -3.15, -1.13, -1.26, -0.7, 1.29, 0.41, 0.14, -1.04, -3.75, -1.26, -1.9, -0.61, -0.97, -0.32, -0.19, -2.59, -0.55, -1.88, -0.27, -0.66, -2.48, -2.11, -1.37, -1.87, -0.53, -0.34, -2.19, -0.43, -1.3, -1.32, -0.64, -2.15, -1.14, -2.0, -2.79, -1.14, -0.25, -2.42, -2.44, -1.02, -0.86, -1.35, -0.47, -0.53, 0.1, 0.65, -0.78, -0.64, -1.29, -0.68, -0.69, -0.42, -0.64, 0.64, 0.24, -1.8, -0.39, -0.5, 0.12, -2.33], "report": "Means over 128 cells, each ± its standard error. Learned potentials melted, quenched and relaxed them, and r²SCAN relaxed their middles further.\nThreshold shift from the blank: −0.88 ± 0.08 V. Single cells scatter by 0.93 V, with quartiles of −1.46, −0.70 and −0.33 V.\nThat is a dipole of −0.32 ± 0.03 D for each added cation, counted positive where the hafnia's side is positive.\nFrom the stack with no layer, the shift would be −0.62 ± 0.09 V. The check against measurements didn't settle which zero is better.\nFormal ionic charges on the same atoms, with no electronic screening, would give −0.84 ± 0.28 V from the blank.\nIn 4 of the cells, HSE06 at fixed atoms moves the shift by −0.05 ± 0.02 V. That isn't included.\nNo measured shift was compared for Li.\nMeasured with Sr alone, in other stacks: the most negative of five caps of unknown dose (Kirsch et al., Applied Physics Letters, 2008), whose shifts were 0.25 to 0.6 V in size (Sivasubramani et al., VLSI Symposium 2007).\nLi: effective coordination number 3.0, with Li–O bonds of 1.94 Å. Of its oxygens, 63% also bind Si and 48% Hf. Its depths have a standard deviation of 2.8 Å.\nSr: effective coordination number 5.2, with Sr–O bonds of 2.53 Å. Of its oxygens, 58% also bind Si and 57% Hf. Its depths have a standard deviation of 1.7 Å.\nAgainst the stack with no layer, Si–O–Si bridges change by −1.8 ± 0.2 a cell, and oxygens on just one Si by +3.7 ± 0.3. Against the blank, whose HfO₂ itself opens about two bridges, they change by +0.3 ± 0.2 and −0.4 ± 0.3.\nThickness added to the stack with no layer: +1.72 ± 0.02 Å. The melt was held 1.74 Å taller, by an assumed 23.9 Å³ for each added cation with its oxygen, so this thickness mostly repeats an input.\nGap of the whole slab: 4.86 ± 0.05 eV, against 5.09 in the blank. It is r²SCAN's mean of 3.86 eV, plus the 0.99 eV that HSE06 adds in 4 of the cells.\nIn r²SCAN the highest filled state lies 94% on O, with 30% in the two unmelted outer layers. In r²SCAN the lowest empty state lies 51% on O, 35% on Hf, 9% on Si, with 65% in the two unmelted outer layers. A state's shares are as our DFT code divides it among the atoms, and another division would give other shares.\nEnergy to take in a cation from Li₂O (space group 225, relaxed in r²SCAN in VASP) and SrO (space group 225, relaxed in r²SCAN in VASP): −0.99 ± 0.03 eV. It includes what the fast quench leaves in the glass.\nr²SCAN's root mean square force on the melted atoms was 0.22 eV/Å before it relaxed them. The largest force left in a cell has a median of 0.10 eV/Å, and is at most 1.03.", "run_times": ["melt and quench of 2 cells with the learned potential PET-MAD, 64 runs (158 atoms): 2,682 to 5,552 s each on 4 vCPUs (AMD EPYC, Intel Xeon).", "r²SCAN relaxation in our DFT code, 128 runs (158 atoms): 75 to 1,528 s each on 16 vCPUs (AMD EPYC, Intel Xeon).", "HSE06 single point in our DFT code, 4 runs (158 atoms): 374 to 922 s each on 16 vCPUs (AMD EPYC, Intel Xeon)."]}